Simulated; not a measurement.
{"formula": "Sr2PdAgN", "space_group": "P4/mmm", "property": "plasma frequency and Fermi velocity", "method": {"name": "r²SCAN", "program": "The DFT code and BoltzTraP2 26.3.1", "known_error": "In our tests on 28 metals, its plasma frequencies missed the measured ones by 13% in the median and were mostly too high, most of all in the magnets Fe and FeSn, at 1.7 and 2.6 times the measured."}, "notes": ["BoltzTraP2 interpolated the bands from 1485 irreducible k-points. The sums over the Fermi surface are at 300 K, without spin–orbit coupling. The plasma frequency is Drude's, unscreened. All electrons are taken to have one mean free path λ, which isn't calculated. Correlations that make electrons heavier are left out.", "These are the figures of the magnetic order that is given, and can change much with that order."], "caution": "The crystal's structure or ground state is in some doubt; see the notes after the results.", "structure": {"cell": {"a": 5.309, "c": 3.99}, "sites": [["Sr", "2e", 0, 0.5, 0.5], ["Pd", "1a", 0, 0, 0], ["Ag", "1c", 0.5, 0.5, 0], ["N", "1b", 0, 0, 0.5]], "relaxed_in": "r²SCAN", "starting_structure": "a calculated one from the Alexandria database"}, "values": {"plasma_frequency_eV": 2.92, "rms_fermi_velocity_1e5_m_per_s": 4.64, "resistivity_times_mean_free_path_1e-16_ohm_m2": 29.0, "lowest_plasma_frequency_eV": 2.37, "highest_plasma_frequency_eV": 3.78, "resistivity_times_mean_free_path_along_best_axis_1e-16_ohm_m2": 18.2, "resistivity_times_mean_free_path_along_worst_axis_1e-16_ohm_m2": 41.2}, "ground_state": {"method": "r²SCAN", "program": "dft", "energy_above_hull_meV_per_atom": 105, "magnetic_order": "antiferromagnetic", "kind_of_order_is_decided_in_this_method": false}, "notes_on_the_results": {"notes": ["The plasma frequency is 2.37 eV in the ab plane and 3.78 along c, with a root mean square of 2.92. On their own k-mesh, these sums have 0.34 states per eV and atom at the Fermi level.", "The resistivity times λ is 41.2 × 10⁻¹⁶ Ω m² in the ab plane and 18.2 along c, with a harmonic mean of 29.0.", "The remaining notes are on the crystal's structure and ground state.", "The magnetic order is undecided, since the lowest states are too close to rank with confidence. Only some starts reach its moments, and DFT often gives such a metal moments that the real one lacks, so this one's may not be real."]}, "run_times": {"this_property": ["r²SCAN single point with band energies, 11 runs (10 atoms, 400 k-points, spin-polarised): from 14 s (bands at 46 k-points) to 54 s (bands at 320 k-points) on 16 vCPUs, summing to 6.6 min.", "BoltzTraP2, band interpolation and Boltzmann transport, 5 runs (10 atoms): from 8 s (13 bands, 240 irreducible k-points) to 21 s (14 bands, 1,485 irreducible k-points) on 4 vCPUs (AMD EPYC), summing to 55 s.", "Together these used 1.8 vCPU-hours."]}}